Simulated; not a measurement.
{"material": "amorphous Bi₆₁La₂₅Si₁₄ oxide", "family": "optical oxide films and glasses", "design": {"base": "Bi", "second": "La", "second_percent": 25, "third": "Si", "third_percent": 14, "fourth": null, "fourth_percent": 0}, "nominal_atomic_percent": {"Bi": 23.74, "La": 9.73, "O": 61.09, "Si": 5.45}, "method": "The learned potential PET-MAD-S 1.6 cooled 6 melts of about 101 atoms (starting temperature 3900 to 4200 K) at 85 to 92 K/ps, with its pressure corrected to DFT's, to 45% of their starting temperature, and then to 300 K in a few ps. r²SCAN+rVV10 then relaxed each glass's atoms and volume at 0 K. Springs kept the hot anions from pairing. So fast a quench leaves more disorder than a real glass has, and the composition may really crystallise or unmix. VASP then calculated the cells in r²SCAN+rVV10 at one k-point, without spin. A cell counts as relaxed if no force is over 0.15 eV/Å. A learned potential proposes how the ions follow a strain or a field, and directions in which it slides are pinned. That can leave one cell's modulus a fifth too high. The moduli are Voigt's averages, an upper bound. Neighbours are counted within 1.32 times the cation's usual distance to its three nearest anions, and their means are over the cations. The mean bond length averages each kind of bond's median. The formation energy is from the elements' crystals and molecules, whose runs had their own cutoff and k-meshes, with no correction. ε∞ and the Born charges are plain r²SCAN's. ε∞ and the Born charges are from our DFT code, by perturbation theory on a 3×3×3 mesh, and the ions' part of κ from its r²SCAN+rVV10 forces at one k-point. For the charges and the ions' part, our DFT code first relaxed each cell's atoms and volume again, in r²SCAN+rVV10. ε∞, the other values and any relaxed structure shown are of the cells as VASP had relaxed them. The spectrum is VASP's r²SCAN+U, with a U of 3 eV on La's 4f shell, in Dudarev's form. It is of independent electrons on a 2×2×2 mesh, with the empty bands raised by HSE06's shift from r²SCAN+U's levels. Tauc's line is fitted where α is 30,000 to 200,000 per cm, and no gap is given where it ends well below the cells' lowest transitions. The index is at 633 nm, from our DFT code's ε∞, with that spectrum's dispersion.", "check_against_measurements": {"summary": "Against measurements on dense films and bulk glasses of oxides and oxynitrides, this method's mean error, and its root-mean-square error in a change, were: density 1% low and 5% (45 cases); Young's modulus 18% low and 21% (29 cases); index 1% high and 3% (34 cases); dielectric constant κ 3% low and 37% (76 cases); Tauc gap 13% low and 23% (31 cases, and 1 with no value). Over amorphous materials of all sorts, they were 1% high and 2% for 50 bond lengths, and 1% high and 13% for 53 coordination numbers. No formation energy or thermal conductivity was compared. Those cases had ε∞, the Born charges and the forces from VASP, so the index and κ with our DFT code's haven't been compared with measurements. Those cases had no U on La, so the Tauc gap and the index with it haven't been compared with measurements.", "properties": {"density": {"bar": "met", "least_change_taken_as_resolved": "12%"}, "Young's modulus": {"bar": "missed, with an error in a change of 21% (23% among films), against a bar of 11% and 64% for predicting no change", "least_change_taken_as_resolved": "26%"}, "refractive index": {"bar": "missed, with an error in a change of 4.1% among films, against a bar of 3.5% and 19% for predicting no change", "least_change_taken_as_resolved": "7%"}, "dielectric constant κ": {"bar": "missed, with an error in a change of 37% (45% among films), against a bar of 15% and 90% for predicting no change", "least_change_taken_as_resolved": "57%"}, "Tauc gap": {"bar": "missed, with an error in a change of 23%, against a bar of 9% and 39% for predicting no change", "least_change_taken_as_resolved": "26%"}, "mean bond length": {"bar": "missed, with an error in a change of 2.7% among films, against a bar of 2% and 22% for predicting no change", "least_change_taken_as_resolved": "4%"}, "mean coordination number": {"bar": "missed, with an error in a change of 13% (15% among films), against a bar of 10% and 69% for predicting no change", "least_change_taken_as_resolved": "17%"}}}, "density_g_per_cm3": {"mean": 7.285, "standard_error": 0.069, "cells": 6}, "youngs_modulus_gpa": {"mean": 49.17, "standard_error": 2.646, "cells": 6}, "refractive_index": {"mean": 2.203, "standard_error": 0.019, "cells": 4}, "static_dielectric_constant": {"mean": 21.688, "standard_error": 1.215, "cells": 4}, "tauc_gap_ev": {"mean": 3.39, "standard_error": 0.07, "cells": 4}, "mean_coordination": {"mean": 5.234, "standard_error": 0.058, "cells": 6}, "mean_bond_length_angstrom": {"mean": 2.268, "standard_error": 0.008, "cells": 6}, "formation_energy_ev_per_atom": {"mean": -2.189, "standard_error": 0.009, "cells": 6}, "reuss_lower_bound_on_youngs_modulus_gpa": 36.541, "neighbours": {"Bi": {"O": {"number": 4.804, "median_distance_angstrom": 2.263}}, "La": {"O": {"number": 6.966, "median_distance_angstrom": 2.481}}, "O": {"Bi": {"number": 1.862, "median_distance_angstrom": 2.263}, "La": {"number": 1.114, "median_distance_angstrom": 2.481}, "Si": {"number": 0.358, "median_distance_angstrom": 1.635}}, "Si": {"O": {"number": 4.0, "median_distance_angstrom": 1.635}}}, "spectrum": {"note": "Near and below the gap it includes the defect states that so fast a quench leaves.", "photon_energy_ev": [2.4, 2.9, 3.4, 3.9, 4.4, 4.9, 5.4, 5.9, 6.4], "epsilon_2": [0.0, 0.0, 0.026, 0.491, 1.43, 2.88, 4.055, 4.855, 5.522]}, "notes_on_the_results": {"remarks": ["Cell 3's response to a field is kept, but is doubtful. Our DFT code's relaxation rearranged it, moving an atom by 1.9 Å, so the ions' part of its κ is of a different structure from its other values.", "HSE06's highest filled and lowest empty levels at Γ, which may be a defect's, lie 3.44, 3.65, 3.51, 3.41 eV apart in the cells. It puts the six levels on each side of the gap 0.73 eV further apart, on average, than r²SCAN+U does.", "Tauc's line is fitted to the cells' mean r²SCAN+U spectrum of independent electrons, raised by that much, where α is 30,000 to 200,000 cm⁻¹. α first reaches 10,000 cm⁻¹ at 3.55 eV and 100,000 cm⁻¹ at 4.35 eV.", "The cells' own indices are 2.257, 2.174, 2.179, 2.199, and those cells' mean density is 7.254 g/cm³."]}, "run_times": ["r²SCAN response to a field in our DFT code, 8 runs (98 to 103 atoms): 40 to 48 s each on one H100.", "r²SCAN+rVV10 relaxation in our DFT code, 4 runs (98 to 103 atoms): 117 to 550 s each on 8 vCPUs (AMD EPYC, Intel Xeon).", "r²SCAN+rVV10 force constants in our DFT code, along moves proposed by the learned potential PET-MAD-S 1.6, 4 runs (98 to 103 atoms): 186 to 487 s each on 8 vCPUs (AMD EPYC, Intel Xeon)."]}